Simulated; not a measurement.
{"formula": "Sc2ZrGa6", "space_group": "P6/mmm", "property": "electric field gradients and quadrupole couplings", "method": {"name": "r²SCAN", "program": "dft", "known_error": "In our tests on 74 crystals, 83 quadrupole couplings of various elements lay typically 10% from the measured ones, and within 25% four times in five, though small ones can be far off."}, "notes": ["The gradients are for atoms at rest. Vzz is the tensor's principal value of largest size. A coupling is the size of eQVzz/h, for the isotope's tabulated quadrupole moment Q (Stone, IAEA, INDC(NDS)-0833, 2021)."], "caution": "Some of these results are doubtful; see the notes after them.", "structure": {"cell": {"a": 7.359, "c": 3.352}, "sites": [["Sc", "2c", "1/3", "2/3", 0], ["Zr", "1a", 0, 0, 0], ["Ga", "6k", 0.3338, 0, 0.5]], "relaxed_in": "r²SCAN", "starting_structure": "a calculated one from the Alexandria database"}, "values": {"sites": {"Sc": {"Vzz_1e21_V_per_m2": -1.83, "asymmetry": 0.0, "isotope": "45Sc", "quadrupole_coupling_size_MHz": 9.75, "highest_NQR_line_MHz": 2.09}, "Zr": {"Vzz_1e21_V_per_m2": -4.94, "asymmetry": 0.0, "isotope": "91Zr", "quadrupole_coupling_size_MHz": 21.0, "highest_NQR_line_MHz": 6.31}, "Ga": {"Vzz_1e21_V_per_m2": 3.46, "asymmetry": 0.03, "Vzz_axis": "along c", "isotope": "69Ga", "quadrupole_coupling_size_MHz": 14.3, "highest_NQR_line_MHz": 7.15}}}, "ground_state": {"method": "r²SCAN", "program": "dft", "energy_above_hull_meV_per_atom": 41, "magnetic_order": "none"}, "notes_on_the_results": {"notes": ["By Löwdin's projections, Ga's p orbital along the axis of Vzz holds 0.80 electrons, and the two across it 0.80 each on average. These counts move charge from anions to cations, so they compare only between sites with like neighbours, and to about 0.03 electron. In our tests an imbalance of under 0.2 electron followed the gradient poorly.", "At Sc and Zr, a coarser mesh of k-points may change the gradient by up to a quarter, or by 0.04 × 10²¹ V/m² where it is small."]}, "run_times": {"this_property": ["r²SCAN single point with electric field gradients (9 atoms, 2,904 k-points): 13 s on 16 vCPUs (AMD EPYC).", "r²SCAN single point with electric field gradients (9 atoms, 1,539 k-points): 12 s on 4 vCPUs (AMD EPYC).", "r²SCAN single point (9 atoms, 735 k-points): 11 s on 4 vCPUs (AMD EPYC).", "Together these used 5.0 vCPU-minutes."]}}